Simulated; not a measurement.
{"formula": "Mn2Au", "space_group": "I4/mmm", "property": "orbital make-up of the electronic states", "method": {"name": "r²SCAN, with Löwdin's projections of the states", "program": "our DFT code", "known_error": "In our tests on 61 crystals, our DFT code and VASP agreed within 0.05 eV on a centre and 1 point on a share nine times in ten, but another choice of orbitals often changes a share by 10 to 60% of itself, and typically moves a centre by 0.1 eV, or by 0.3 for an early metal's d and 0.7 for a metal's p."}, "notes": ["Our DFT code projects the states on free atoms' orbitals, made orthogonal by Löwdin's method, and our own script averages over energy, so counts and shares are approximate.", "A shell's centre is the mean energy of the middle 80% of its filled states, over all its element's atoms, and its marks are the means around their 10% and 90% points. Its count includes its share of the bonds, so a formally empty shell has one too.", "Energies are from the Fermi level, and states are counted down to −12 eV. A shell may have gaps between its marks, so its centre is a mean and needn't be a level. Weight in a distant band can pull a mark far out, and the centre too.", "Densities of states are of both spins, and are converged to about 5%, except beside narrow peaks and in dips. Those at the Fermi level are averaged over about 0.1 eV, so beside a steep edge they take in its tail.", "These states are calculated without spin–orbit coupling, which would split Au 5d.", "The remaining notes are on the crystal's structure and ground state.", "r²SCAN can give a metal moments that are too large, or that the real one lacks, and can choose the wrong order.", "r²SCAN's large moments on Mn made several metals' volumes over 5% too large in our tests."], "caution": "Some of these results are doubtful; see the notes after them.", "values": {"filled_shells": {"Mn 3d": {"electrons_per_atom": 5.5, "centre_eV": -3.28, "lower_mark_eV": -5.3, "upper_mark_eV": -1.7}, "Au 5d": {"electrons_per_atom": 9.6, "centre_eV": -5.22, "lower_mark_eV": -6.3, "upper_mark_eV": -3.0}}, "states_at_the_fermi_level_per_eV_per_atom": 0.24, "mean_states_per_eV_per_atom_in_ranges_from_the_fermi_level": {"−1.5 to 0 eV": 0.47, "−0.3 to 0 eV": 0.35, "0 to 0.3 eV": 0.23, "0 to 1.5 eV": 0.53}, "shares_at_the_fermi_level_percent": {"Mn 3d": 46, "Au 5d": 4, "the rest": 50}, "states_at_the_fermi_level_per_eV_per_atom_of_its_element": {"Mn 3d": 0.17, "Au 5d": 0.028}}, "structure": {"cell": {"a": 3.324, "c": 8.479}, "sites": [["Mn", "4e", 0, 0, 0.3316], ["Au", "2a", 0, 0, 0]], "relaxed_in": "r²SCAN", "starting_structure": "a measured one from the Crystallography Open Database"}, "ground_state": {"method": "r²SCAN", "program": "our DFT code", "energy_above_hull_meV_per_atom": 0, "magnetic_order": "antiferromagnetic"}, "notes_on_the_results": {"notes": ["Within 1.5 eV of the Fermi level the density of states, per eV and atom and averaged over about 0.1 eV, is highest (2.00) at the upper end of that range. Within 1.5 eV of the Fermi level it is lowest (0.22) at +0.45 eV.", "The rest of the states lies in shells that aren't named, such as most elements' outer s, or in no orbital, as between the atoms. At the Fermi level it is so large that the named shells are a poor description. Most metals' empty p shells aren't projected on, so their neighbours' counts and shares take in part of that weight."]}, "run_times": {"this_property": ["Our DFT code, r²SCAN single point with density of states (3 atoms, 11×11×11 k-mesh, 21×21×21 k-mesh for the density of states, spin-polarised): 34 s on 4 vCPUs (AMD EPYC)."]}}